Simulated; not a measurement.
{"material": "amorphous SiO₂/largely crystalline HfO₂ with an oxide layer of 75% Li and 25% W", "family": "dipole layers between amorphous silica and largely crystalline hafnia", "design": {"dopant": "Li", "codopant": "W", "share": 25}, "added_cations_1e14_per_cm2": {"Li": 5.44, "W": 1.81}, "method": "Learned potentials made this structure. NEP89 quenched the two films, and PET-MAD relaxed them, and then, with every mass set to 25 u, melted the middle of the stack at 5000 K, held it at 3200 K for 4.5 ps, cooled it to 1400 K in 9 ps and then to 100 K, and relaxed it. r²SCAN at 500 eV (PAW, Γ point, dipole correction) then relaxed it for up to 12 steps, towards 0.12 eV/Å. Atoms tagged 0 stayed where the potentials put them, and those tagged 2 moved as one body. The undoped stacks' and crystalline oxides' values were calculated beforehand in the DFT code, with the same PAW files. A threshold shift is the vacuum step of a blank, which is the same stack with a layer of HfO₂, less this stack's.", "check_against_measurements": "This method missed its check: for six elements, differences between mean shifts were 0.32 V off, where 0.25 was allowed and predicting no change gives 0.44. That supports a large change's direction, and not its size. The other quantities are unchecked. No measured shift was compared for Li. No measured shift was compared for W.", "limits": "There is no silicon channel, gate metal or fixed charge, and the layer was put at the interface by hand. The potentials have no explicit long-range electrostatics. PET-MAD's energies favour large dipoles more than r²SCAN's do, so it probably exaggerates differences between layers. The slab's free faces can set its gap. The melt's height is fixed by an assumed volume for each oxide, which the added thickness mostly repeats.", "note": "This is one small glass. Its step scatters from glass to glass by 0.6 to 1.2 V, depending on the layer, so only the mean of many is a prediction. A state's shares are as the DFT code divides it among the atoms, and another division would give other shares.", "zero_of_the_shifts": "The blank only adds HfO₂ to HfO₂, which should shift nothing, yet its vacuum step lies 0.26 ± 0.05 V from that of the stack with no layer, for an unknown cause. So the zero of these shifts is unsure by about that much, and those from the blank were mostly more negative than the measured ones.", "threshold_shift_of_all_cells_V": {"mean": -0.741, "standard_error": 0.079, "cells": 127, "mean_from_the_stack_with_no_layer": -0.474}, "r2SCAN": {"vacuum_step_hafnia_less_silica_eV": -1.491, "slab_gap_eV": 3.327, "highest_filled_state_shares": {"O": 0.95, "Si": 0.0, "Hf": 0.05, "Li": 0.0, "W": 0.0}, "lowest_empty_state_shares": {"O": 0.37, "Si": 0.02, "Hf": 0.02, "Li": 0.0, "W": 0.59}, "threshold_shift_V": -0.453, "largest_force_left_eV_per_angstrom": 0.109, "dopants": {"Li": {"effective_coordination_number": 2.56, "oxygen_bond_angstrom": 1.92, "share_of_its_oxygens_on_Si": 0.29, "share_of_its_oxygens_on_Hf": 0.5}, "W": {"effective_coordination_number": 4.62, "oxygen_bond_angstrom": 1.844, "share_of_its_oxygens_on_Si": 0.2, "share_of_its_oxygens_on_Hf": 0.4}}, "Si_O_Si_bridges": 45, "oxygens_on_one_Si": 6, "O_O_bonds": 0}, "structure_from_the_learned_potentials": {"cell_angstrom": [10.5, 10.5, 28.0], "elements": "O O O O O Si Si O Si Si Si Si O O O O O O Si O O O Si O Si Si O Si Si O O O O O O Si O O O O Si O O O O Si Si Si O O O Si Si Si O O O O O O O Si O O O Si O O Si Si O O Hf Hf O Hf Hf O Hf O O O O O Hf O O O O Hf O O Hf Hf Hf Hf Hf O Hf O O Hf Hf O O O O O O O O Hf O O Hf O Hf O O O O O Hf O O Hf O O O O O Hf O O O O Hf O Hf O O O Hf O O Li O Li Li O O W O W Li O O O O Li Li", "tags": "11100010101011010011110001001100010111001110101101010011110111000111000021212112221112111112212111112221211122222222222121111112212221112112122211111111111111111", "positions_angstrom": [[7.119, 0.698, 9.378], [1.221, 8.0, 9.459], [10.115, 8.5, 12.322], [3.056, 2.138, 5.127], [9.836, 2.84, 7.419], [6.588, 8.017, 8.376], [9.543, 7.018, 11.965], [6.633, 6.939, 7.172], [2.78, 8.232, 9.115], [5.746, 5.693, 6.684], [4.009, 5.905, 12.981], [9.728, 3.36, 5.865], [9.105, 9.873, 10.383], [4.005, 1.26, 13.458], [7.892, 8.933, 8.222], [2.497, 1.734, 11.276], [4.562, 0.267, 6.294], [6.863, 2.815, 7.359], [6.384, 7.137, 11.495], [0.683, 3.484, 11.59], [7.122, 2.178, 11.671], [6.521, 7.321, 9.883], [1.737, 2.535, 5.96], [1.404, 1.349, 7.036], [3.181, 6.99, 6.54], [0.635, 6.502, 9.68], [0.522, 5.616, 8.368], [4.098, 9.515, 7.16], [9.485, 10.02, 11.966], [3.11, 9.842, 12.048], [2.936, 9.624, 8.312], [5.341, 8.984, 8.05], [10.031, 4.957, 5.99], [0.072, 0.796, 11.981], [1.696, 6.51, 6.138], [0.892, 1.925, 11.111], [3.817, 8.11, 10.318], [3.246, 7.319, 12.694], [3.284, 7.019, 8.174], [5.412, 4.876, 8.045], [3.666, 0.857, 11.925], [0.502, 1.763, 9.545], [5.39, 5.852, 11.958], [1.871, 3.975, 6.729], [2.79, 4.815, 12.761], [6.883, 3.196, 5.765], [1.312, 4.926, 12.021], [3.846, 0.427, 14.861], [3.531, 8.483, 6.038], [8.497, 4.487, 12.634], [0.426, 2.668, 5.004], [3.935, 8.5, 11.855], [5.512, 3.273, 8.159], [0.095, 1.511, 7.992], [9.69, 6.631, 10.396], [7.878, 7.068, 12.196], [1.661, 5.736, 10.664], [0.138, 5.952, 12.755], [6.562, 4.777, 5.635], [4.975, 0.755, 10.992], [8.289, 10.226, 12.988], [8.4, 10.264, 8.99], [9.449, 0.382, 7.894], [4.343, 6.039, 5.959], [8.344, 2.953, 5.157], [6.293, 1.58, 10.48], [5.629, 2.873, 9.696], [5.579, 8.435, 12.166], [0.892, 5.282, 6.83], [4.426, 1.811, 5.918], [4.299, 2.592, 7.341], [5.72, 2.302, 5.069], [7.416, 1.818, 22.566], [0.433, 2.887, 18.817], [2.163, 0.674, 22.985], [0.417, 8.044, 18.828], [3.915, 1.825, 22.565], [5.578, 9.437, 19.182], [9.198, 0.213, 17.763], [2.16, 5.928, 22.993], [0.412, 3.078, 20.986], [9.163, 8.368, 22.934], [7.528, 9.433, 17.392], [8.13, 2.698, 14.671], [3.888, 2.73, 18.896], [5.668, 0.674, 22.988], [3.946, 4.131, 17.396], [7.376, 6.569, 17.38], [2.488, 0.892, 15.612], [7.48, 2.814, 18.883], [0.321, 1.448, 17.192], [0.41, 5.603, 21.178], [3.91, 7.078, 22.563], [2.058, 0.234, 17.572], [9.163, 9.736, 21.456], [5.719, 5.395, 17.798], [7.404, 8.031, 18.852], [5.704, 4.196, 19.38], [9.14, 5.512, 17.564], [9.193, 9.465, 19.355], [9.16, 5.926, 22.996], [0.412, 1.821, 22.566], [5.664, 9.739, 21.46], [9.203, 1.686, 19.159], [5.662, 5.93, 22.992], [2.192, 9.437, 19.291], [5.796, 1.725, 19.056], [2.153, 4.216, 19.299], [7.415, 0.353, 21.168], [5.662, 3.116, 22.94], [9.164, 3.113, 22.948], [2.162, 9.742, 21.456], [2.16, 8.369, 22.929], [0.412, 8.329, 20.976], [7.413, 7.075, 22.565], [0.412, 0.356, 21.17], [9.162, 4.485, 21.473], [7.422, 3.076, 20.987], [5.659, 8.37, 22.935], [5.297, 0.556, 15.591], [3.914, 8.33, 20.976], [0.314, 6.654, 17.262], [2.168, 5.481, 17.481], [2.199, 6.893, 18.94], [2.048, 1.696, 19.05], [5.834, 0.266, 17.57], [9.161, 6.957, 19.082], [7.418, 8.325, 20.978], [3.912, 5.602, 21.18], [4.542, 6.062, 14.482], [3.916, 0.356, 21.172], [5.663, 4.49, 21.47], [2.165, 3.116, 22.94], [7.533, 1.42, 17.248], [9.167, 4.246, 19.217], [0.548, 4.168, 17.238], [0.411, 7.077, 22.562], [2.33, 6.64, 15.665], [3.912, 8.06, 18.885], [9.162, 0.669, 22.986], [0.344, 9.431, 17.355], [7.415, 5.602, 21.179], [2.16, 4.489, 21.469], [3.915, 3.078, 20.983], [4.177, 6.661, 17.251], [6.962, 9.123, 13.785], [3.576, 9.277, 14.574], [7.738, 1.458, 13.196], [6.91, 2.638, 15.97], [5.688, 8.051, 15.518], [9.15, 5.442, 15.406], [9.168, 4.061, 14.201], [3.94, 1.027, 17.763], [3.965, 7.727, 15.555], [1.069, 2.264, 15.524], [0.313, 3.42, 14.214], [7.278, 4.062, 17.271], [3.52, 9.004, 17.073], [5.655, 6.898, 19.211], [6.998, 3.986, 11.659], [0.486, 6.666, 15.27]]}, "structure_after_r2SCAN": {"cell_angstrom": [10.5, 10.5, 28.0], "elements": "O O O O O Si Si O Si Si Si Si O O O O O O Si O O O Si O Si Si O Si Si O O O O O O Si O O O O Si O O O O Si Si Si O O O Si Si Si O O O O O O O Si O O O Si O O Si Si O O Hf Hf O Hf Hf O Hf O O O O O Hf O O O O Hf O O Hf Hf Hf Hf Hf O Hf O O Hf Hf O O O O O O O O Hf O O Hf O Hf O O O O O Hf O O Hf O O O O O Hf O O O O Hf O Hf O O O Hf O O Li O Li Li O O W O W Li O O O O Li Li", "tags": "11100010101011010011110001001100010111001110101101010011110111000111000021212112221112111112212111112221211122222222222121111112212221112112122211111111111111111", "positions_angstrom": [[7.178, 0.706, 9.433], [1.249, 7.979, 9.495], [10.156, 8.468, 12.323], [3.056, 2.138, 5.127], [9.836, 2.84, 7.419], [6.588, 8.017, 8.376], [9.595, 6.981, 11.974], [6.633, 6.939, 7.172], [2.797, 8.233, 9.123], [5.746, 5.693, 6.684], [4.068, 5.883, 12.968], [9.728, 3.36, 5.865], [9.155, 9.824, 10.371], [4.131, 1.232, 13.466], [7.892, 8.933, 8.222], [2.545, 1.69, 11.304], [4.562, 0.267, 6.294], [6.863, 2.815, 7.359], [6.433, 7.114, 11.482], [0.738, 3.452, 11.574], [7.103, 2.21, 11.72], [6.546, 7.318, 9.874], [1.737, 2.535, 5.96], [1.404, 1.349, 7.036], [3.181, 6.99, 6.54], [0.675, 6.473, 9.692], [0.522, 5.616, 8.368], [4.098, 9.515, 7.16], [9.535, 9.986, 11.951], [3.167, 9.814, 12.1], [2.936, 9.624, 8.312], [5.341, 8.984, 8.05], [10.031, 4.957, 5.99], [0.123, 0.759, 11.963], [1.696, 6.51, 6.138], [0.946, 1.893, 11.103], [3.849, 8.131, 10.311], [3.294, 7.286, 12.678], [3.284, 7.019, 8.174], [5.412, 4.876, 8.045], [3.727, 0.822, 11.948], [0.539, 1.749, 9.538], [5.446, 5.825, 11.935], [1.871, 3.975, 6.729], [2.861, 4.783, 12.746], [6.883, 3.196, 5.765], [1.377, 4.889, 12.014], [4.041, 0.402, 14.877], [3.531, 8.483, 6.038], [8.597, 4.497, 12.712], [0.426, 2.668, 5.004], [3.986, 8.476, 11.858], [5.512, 3.273, 8.159], [0.095, 1.511, 7.992], [9.735, 6.587, 10.413], [7.924, 7.045, 12.181], [1.713, 5.685, 10.644], [0.22, 5.929, 12.749], [6.562, 4.777, 5.635], [5.016, 0.72, 10.993], [8.343, 10.216, 12.976], [8.421, 10.25, 9.0], [9.449, 0.382, 7.894], [4.343, 6.039, 5.959], [8.344, 2.953, 5.157], [6.315, 1.589, 10.505], [5.626, 2.844, 9.687], [5.63, 8.406, 12.16], [0.892, 5.282, 6.83], [4.426, 1.811, 5.918], [4.299, 2.592, 7.341], [5.72, 2.302, 5.069], [7.641, 1.85, 22.606], [0.648, 2.917, 18.855], [2.388, 0.706, 23.026], [0.64, 8.088, 18.87], [4.14, 1.856, 22.606], [5.792, 9.484, 19.221], [9.409, 0.253, 17.8], [2.385, 5.96, 23.034], [0.637, 3.11, 21.027], [9.388, 8.399, 22.975], [7.732, 9.468, 17.438], [8.356, 2.683, 14.723], [4.105, 2.791, 18.937], [5.892, 0.706, 23.029], [4.165, 4.195, 17.442], [7.606, 6.618, 17.438], [2.683, 0.846, 15.637], [7.687, 2.842, 18.923], [0.539, 1.498, 17.227], [0.635, 5.635, 21.219], [4.135, 7.11, 22.604], [2.289, 0.28, 17.616], [9.388, 9.767, 21.497], [5.946, 5.446, 17.847], [7.631, 8.071, 18.896], [5.929, 4.23, 19.418], [9.364, 5.553, 17.624], [9.411, 9.498, 19.389], [9.385, 5.958, 23.037], [0.637, 1.852, 22.607], [5.889, 9.771, 21.501], [9.42, 1.712, 19.202], [5.887, 5.962, 23.033], [2.43, 9.477, 19.324], [6.005, 1.75, 19.108], [2.372, 4.254, 19.338], [7.64, 0.384, 21.209], [5.887, 3.148, 22.981], [9.389, 3.144, 22.989], [2.387, 9.773, 21.497], [2.384, 8.401, 22.97], [0.637, 8.361, 21.017], [7.638, 7.107, 22.606], [0.637, 0.388, 21.211], [9.387, 4.517, 21.514], [7.647, 3.107, 21.028], [5.884, 8.402, 22.976], [5.487, 0.562, 15.604], [4.138, 8.362, 21.018], [0.524, 6.714, 17.3], [2.381, 5.521, 17.529], [2.424, 6.937, 18.969], [2.265, 1.735, 19.097], [6.024, 0.308, 17.605], [9.39, 6.988, 19.135], [7.642, 8.356, 21.019], [4.137, 5.634, 21.221], [4.646, 6.055, 14.45], [4.141, 0.388, 21.213], [5.888, 4.522, 21.511], [2.39, 3.147, 22.981], [7.732, 1.457, 17.294], [9.378, 4.274, 19.263], [0.757, 4.227, 17.3], [0.636, 7.109, 22.603], [2.533, 6.692, 15.708], [4.139, 8.111, 18.921], [9.386, 0.701, 23.027], [0.571, 9.476, 17.407], [7.64, 5.634, 21.22], [2.385, 4.52, 21.51], [4.14, 3.11, 21.024], [4.4, 6.712, 17.28], [7.036, 9.07, 13.746], [3.808, 9.253, 14.584], [7.806, 1.462, 13.224], [7.128, 2.685, 16.034], [5.921, 7.946, 15.467], [9.352, 5.436, 15.456], [9.358, 4.067, 14.243], [4.153, 1.14, 17.764], [4.189, 7.713, 15.574], [1.245, 2.181, 15.483], [0.509, 3.438, 14.197], [7.488, 4.102, 17.315], [3.806, 9.073, 17.11], [5.875, 6.934, 19.257], [7.037, 4.016, 11.809], [0.676, 6.762, 15.349]]}, "run_times": ["melt and quench of 2 cells with the learned potential PET-MAD, 64 runs (161 atoms): 2,930 to 5,419 s each on 4 vCPUs (AMD EPYC, Intel Xeon).", "r²SCAN relaxation, 127 runs (161 atoms): 95 to 744 s each on 16 vCPUs (AMD EPYC, Intel Xeon).", "HSE06 single point, 4 runs (161 atoms): 447 to 603 s each on 16 vCPUs (AMD EPYC, Intel Xeon)."]}